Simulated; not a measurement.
{"formula": "Sb8S3", "space_group": "R-3m", "property": "optical response and colour of a metal", "method": {"name": "r²SCAN+rVV10", "program": "dft", "known_error": "In our tests on 21 metals, its reflectance near 633 nm missed the measured one by 4 percentage points in the median, but by 19 to 28 in copper, TiN and AuAl₂, and in an earlier test by 38 in VN."}, "notes": ["The spectrum is that of independent particles, without local fields or spin–orbit coupling. The free electrons' damping isn't calculated, but taken as 0.1 eV. The transitions between bands are smeared by 0.1 eV, and their lifetimes, which would smooth peaks and dips, are left out.", "A reflectance is a flat surface's at normal incidence, and the colour is that of its mirror reflection in daylight. They and ε are means over polarisations. The film is free-standing and has that mean ε, and the sunlight is AM1.5G. The sphere is far smaller than the wavelength, and a value for a range is a mean over photon energy.", "Local fields would change ε most for light polarised perpendicular to its layers."], "caution": "Some of these results are doubtful; see the notes after them.", "structure": {"cell": {"a": 4.148, "c": 61.63}, "sites": [["Sb", "6c", 0, 0, 0.0873], ["Sb", "6c", 0, 0, 0.1795], ["Sb", "6c", 0, 0, 0.36], ["Sb", "6c", 0, 0, 0.4463], ["S", "3a", 0, 0, 0], ["S", "6c", 0, 0, 0.2854]], "relaxed_in": "r²SCAN+rVV10", "starting_structure": "a calculated one from the Alexandria database"}, "values": {"unscreened_plasma_energy_of_free_electrons_eV": null, "polarisation_of_plasmon_and_onset": "none, as they are those of the mean ε", "lowest_plasmon_eV": null, "interband_onset_eV": null, "reflectance_percent": {"450 nm": 60, "550 nm": 60, "633 nm": 57, "650 nm": 57}, "permittivity_at_633_nm": {"ε1": 18, "ε2": 32}, "interband_ε2": {"0.5 eV": 36, "0.75 eV": 23, "1 eV": 18, "1.25 eV": 16, "1.5 eV": 19, "2 eV": 32, "3 eV": 23, "5 eV": 6.3}, "colour_CIELAB": {"L*": 81, "a*": -2, "b*": -1, "C*": 2}, "sunlight_absorbed_by_an_opaque_piece_percent": 45, "daylight_through_a_10_nm_film_percent": 12, "width_of_hyperbolic_range_eV": 0.0, "absorption_of_a_small_sphere_in_water_um2_per_um3": {"400 to 700 nm": 8.1, "700 to 1350 nm": 2.6}, "mean_interband_ε2_from_800_to_2500_nm": 21}, "ground_state": {"method": "r²SCAN+rVV10", "program": "dft", "energy_above_hull_meV_per_atom": 59, "magnetic_order": "none"}, "notes_on_the_results": {"notes": ["In this method it is a semimetal, whose few free carriers depend on how the Fermi level is smeared. Their plasma energy comes out about 1.0 eV (1.1 across c and 0.9 along c), which is too rough to count as a value, and the plasmon gets none either.", "Up to 8 eV, the mean ε₂ of the transitions between bands has a local peak of 37 at 2.2 eV. It is already over 1 at 0.3 eV, the lowest energy that is looked at, so no onset is given.", "At 633 nm, depending on the polarisation, it reflects 59% across c and 53% along c, a contrast of 6 points.", "The absorption of a small sphere of it in water has no strong, clear peak between 0.5 and 5 eV, but rises to 81 μm² per μm³ by 5 eV. The sphere's plasmon needs ε₁ near −3.5 and a small ε₂.", "From 2.39 eV to 2.92 eV, ε₁ is negative for one polarisation and positive for another, and that is the widest of several such stretches. But to count as hyperbolic it has to be larger in size than ε₂ in both, and no such range is 0.05 eV wide. Within that stretch it comes nearest at 2.74 eV, where ε is −4.2 + 27i across c and 4.3 + 27i along c.", "The remaining notes are on the crystal's structure and ground state.", "The ground state's bands, in r²SCAN+rVV10, touch or overlap only slightly, and that functional can close a real gap."]}, "run_times": {"this_property": ["r²SCAN+rVV10 single point with independent-particle optics (11 atoms, 169 k-points, 84 empty bands): 29 min on 4 vCPUs (AMD EPYC)."]}}